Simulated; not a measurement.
{"formula": "K2UTaO6", "space_group": "Fm-3m", "property": "magnetic ground state among collinear orders", "method": {"name": "r²SCAN+U (U = 1 eV on uranium)", "program": "dft", "known_error": "On oxides and halides of Ce and uranium we have tested it on only two measured magnets, which are too few to give its error."}, "notes": ["The moments are spins alone, and a site's is that within a sphere whose radius is about 0.4 of its atom's shortest bond.", "The values with spin–orbit coupling rest on a further run, with no atom moved and the spins started along c. All the others leave it out. A small change in an actinide's spin doesn't show that the coupling matters little.", "The moments on uranium are the spins alone, without the orbital moment, which opposes the spin and is usually as large or larger. The real moments on uranium, and their order, may be quite different, or they may vanish.", "In our tests on UO₂, CeO₂ and CeF₃, the gap in r²SCAN+U was about 1 to 3 eV too narrow (against the measured gaps in Chen and Kaltsoyannis, J. Phys. Chem. C 126, 11426, 2022; Lukens et al., Chemical Science, 2023; and Itoh et al., Journal of Luminescence, 2009).", "With spin–orbit coupling a gap in r²SCAN+U is usually too narrow, so it needn't be nearer the real one than the gap without."], "caution": "Some of these results are doubtful; see the notes after them.", "structure": {"cell": {"a": 8.303}, "sites": [["K", "8c", 0.25, 0.25, 0.25], ["U", "4a", 0, 0, 0], ["Ta", "4b", 0.5, 0.5, 0.5], ["O", "24e", 0.2599, 0, 0]], "relaxed_in": "r²SCAN+U (U = 1 eV on uranium)", "starting_structure": "a calculated one from the Alexandria database"}, "values": {"magnetic_order": "antiferromagnetic", "kind_of_order_is_decided_in_this_method": true, "net_moment_μB_per_formula_unit": 0.0, "site_moments_μB": {"U": [0.9, -0.9]}, "with_spin_orbit": {"sizes_of_spin_moments_μB": {"U": 0.84}}, "without_it_on_the_same_k_points": {"sizes_of_spin_moments_μB": {"U": 0.9}}, "list_of_orders": [{"order": "the ground state's order (spins opposed in half of the U–U pairs at 5.87 Å)", "energy_meV_per_magnetic_atom": -1.4}, {"order": "spins opposed in 2/3 of the U–U pairs at 5.87 Å", "energy_meV_per_magnetic_atom": -0.1}, {"order": "parallel spins", "energy_meV_per_magnetic_atom": 0}, {"order": "no moments", "energy_meV_per_magnetic_atom": 888}]}, "ground_state": {"method": "r²SCAN+U", "program": "dft", "energy_above_hull_meV_per_atom": 10}, "notes_on_the_results": {"notes": ["By their coarse meshes of k-points, the list's energies can be several meV off.", "Spins are opposed in half of the U–U pairs at 5.87 Å and in all at 8.30 Å. The spins form alternating (111) layers, 4.8 Å apart.", "This is the lowest state found from four collinear starts. The list's distances and energies, per U, are from rougher runs with fewer k-points, on the structure relaxed from parallel spins. With the full k-points, and relaxed only where that promised a gain, this state lies 1.3 meV per U below parallel spins. Relaxing this order promised next to no gain, so its structure is the one to which the parallel start relaxed. In the list, the state at +888 is a metal.", "The electrons with a U may settle in several states, and this is the lowest that a search found in this cell."]}}